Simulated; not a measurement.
{"formula": "CdAl4Sb4S", "space_group": "R3m", "property": "large polarons", "method": {"name": "r²SCAN+rVV10, by Fröhlich's model and Feynman's solution of it, from the band masses, the Born charges and the vibrations at Γ, with the response to a field in r²SCAN", "program": "dft", "known_error": "In our tests on six simple semiconductors and halides, the electrons' coupling lay within 20% of the value that follows from measurements in five (listed by Devreese, arXiv:cond-mat/0004497) and was half of it in CuCl (whose measured phonon we took from memory), and holes, edges of d or f bands and compounds of Pb, Bi or Po weren't tested."}, "notes": ["Spin–orbit coupling is left out. Where an edge is made of the levels of Sb, other than s levels, it can change that carrier's mass severalfold, and the other values change with the mass.", "Masses are in electron masses, at the polar phonons' energy from each band edge, and α is the Fröhlich coupling. The model leaves out short-range forces, which can trap a carrier whatever its α.", "The remaining notes are on the crystal's structure and ground state.", "Without spin–orbit coupling, a narrow gap in r²SCAN+rVV10 of a compound of Sb, Te, Hg or Tl can be too wide as well as too narrow.", "With spin–orbit coupling a gap in r²SCAN+rVV10 is usually too narrow, so it needn't be nearer the real one than the gap without."], "caution": "Some of these results are doubtful; see the notes after them.", "values": {"electron_frohlich_coupling": 0.191, "electron_polaron_binding_meV": 6.0, "electron_polaron_mass_m_e": 0.2, "hole_frohlich_coupling": 0.322, "hole_polaron_binding_meV": 10, "hole_polaron_mass_m_e": 0.56, "mean_longitudinal_polar_phonon_meV": 32}, "structure": {"cell": {"a": 4.325, "c": 52.529}, "sites": [["Cd", "3a", 0, 0, 0], ["Al", "3a", 0, 0, 0.1961], ["Al", "3a", 0, 0, 0.3936], ["Al", "3a", 0, 0, 0.5973], ["Al", "3a", 0, 0, 0.7948], ["Sb", "3a", 0, 0, 0.1452], ["Sb", "3a", 0, 0, 0.5465], ["Sb", "3a", 0, 0, 0.744], ["Sb", "3a", 0, 0, 0.9475], ["S", "3a", 0, 0, 0.3504]], "relaxed_in": "r²SCAN+rVV10", "starting_structure": "a calculated one, made by putting other elements into a structure from the Materials Project or the Crystallography Open Database and relaxing it with the learned potential PET-OMat"}, "ground_state": {"method": "r²SCAN+rVV10", "program": "dft", "energy_above_hull_meV_per_atom": 16, "magnetic_order": "none"}, "notes_on_the_results": {"notes": ["ε∞ is 9.19 and ε₀ is 11.3, and 1/ε∞ − 1/ε₀, as a mean over directions, is 0.0205. The longitudinal polar modes that screen most lie between 18 and 55 meV. One mean stands for them only roughly.", "Electrons, at Γ: the conductivity mass is 0.19, and α uses ⟨√m⟩² = 0.18. Summed over the polar modes, α is 0.19, and with a mean phonon of 32 meV the length √(ħ/2mω) is 25.6 Å. The polaron is bound by 6.0 meV, and its mass is 0.20.", "Holes, at Γ: the conductivity mass is 0.53, and α uses ⟨√m⟩² = 0.53, over 2 bands. Summed over the polar modes, α is 0.32, and with a mean phonon of 32 meV the length √(ħ/2mω) is 14.9 Å. The polaron is bound by 10.4 meV, and its mass is 0.56. With the band's anisotropy, the coupling adds to the polaron's mass, to first order, as α = 0.40 would in a round band. By direction and band, the masses run from about 0.095 to 4.0 or more, so one mass stands for them only roughly.", "Each band within 0.12 eV of an edge is calculated out to 0.4 Å⁻¹ from it, and interpolated smoothly between the calculated directions. The conductivity mass is from the carriers' mean squared speed in those bands, by Boltzmann's weights. Their kT is set to two fifths of the phonons' energy, so that a parabolic band's current would be carried at that energy.", "For the coupling and the range of masses, a band is taken as a parabola in each direction, which understates α and the polaron's mass where it flattens further out. Where it doesn't reach the phonons' energy, the parabola is fitted where it comes nearest to that, and is rough. In the coupling, a split-off band counts by its Boltzmann factor at 300 K, or is left out if it's over 0.04 eV away and flat in some direction. A polaron's mass is the conductivity mass times the factor that Feynman's whole solution gives for the ellipsoid that best fits its band.", "With so narrow a calculated gap, ε∞ and a light band's mass can be far off, and the polarons' values with them."]}, "run_times": {"this_property": ["r²SCAN+rVV10 finite-difference Γ-point phonons with their ground state (10 atoms, 100 k-points): 72 s on 16 vCPUs (AMD EPYC).", "r²SCAN DFPT permittivity and Born charges with their ground state (10 atoms, 100 k-points, 200-point k-mesh for the density and further k-points of its own for the field's response): 58 s on 16 vCPUs (AMD EPYC).", "r²SCAN+rVV10 single point with band energies (10 atoms, 100 k-points, bands at 56 k-points): 11 s on 16 vCPUs (AMD EPYC).", "r²SCAN+rVV10 single point with band energies (10 atoms, 100 k-points, bands at 169 k-points): 56 s on 4 vCPUs (Intel Xeon).", "Together these used 41 vCPU-minutes."]}}